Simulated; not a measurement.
{"fragment": "H2", "formula": "H2", "covered_by": "Si*, 3 in the cell, or 2.6 a nm²", "face": "NiSi(111)", "about": "Part of a network of reactions for the thermal atomic layer deposition of NiSi on itself. The slab was cut from the crystal at rev-vdW-DF2's lattice (a = 5.156, b = 3.364, c = 5.600 Å), and is 8.2 Å thick, with its lowest 57% of atoms held and Ni and Si outermost. In rev-vdW-DF2 it had the lowest surface energy, by only 1 to 3%, of 39 endings of 9 low-index faces that aren't polar, each in its smallest cell, at chemical potentials midway between those of the film's equilibria with its two neighbouring solids. In rev-vdW-DF2's tests of this slab with Cl, CO and an adatom, a finer k-mesh than the energies' moved an energy of adsorption by up to 0.01 eV (0.8%), a wider cell (where the site was the same) by 0.009 eV (0.7%), and more held layers by 0.03 eV (2.3%), where the percentages are of those energies' mean size.", "method": "Plane-wave PAW DFT in our DFT code. rev-vdW-DF2 made the structures and vibrations, from starts that learned potentials proposed, and r²SCAN+rVV10, optB88-vdW and RPBE are single points on those structures. optB88-vdW is close kin to rev-vdW-DF2, so their agreement shows little. RPBE has no dispersion, so it binds large fragments too weakly, to the slab and to each other. A star marks what is adsorbed. Energies are electronic, with no zero-point energy unless they say so. PET-MAD ran with D3 dispersion. The slab is Ni42Si48, with its lowest 51 atoms held, in a cell of 1.16 nm² by 25 Å, with a dipole correction. Its k-mesh is 2×2 shifted for structures and 3×3 shifted for energies, which are extrapolated from a Gaussian smearing of 0.2 eV. Each energy had a search for lower electronic states. rev-vdW-DF2's also tested for a magnet, and the other methods have spin only where it found one. In a bond or a structure the slab's atoms are marked (s) and the layer's (l), and z is from the slab's highest atom under the layer alone. Atoms count as bonded within 1.22 times the sum of their covalent radii plus 0.1 Å, and hollows of different stacking aren't told apart. Wavenumbers are with the slab held still, so by the reduced mass the stretch of a bond to one of its atoms is too low, by up to about half where that atom is much the lighter. The layer is held still too, so the stretch of a heavy atom's bond to one of its light atoms can be several times too low. The layer serves as the surface. Its atoms stay near their places in the lowest arrangement found in which all touch the slab, and none of the slab's moves by over about 1.8 Å. Each energy is taken against that layer alone. Whatever the equation names is added to the whole layer. Whether such a layer would form, or last at a process's temperature, isn't tested here.", "the_layer_alone_in_rev-vdW-DF2": {"copies_by_their_bonds": {"Si to 2 Ni and 3 Si": 3}}, "known_errors": ["Against 9 binding energies of H, O and small molecules on Ru, Rh and Ir, derived from measurements, the mean absolute error was 0.33 eV (29% of the mean size) in rev-vdW-DF2, 0.49 (43%) in r²SCAN+rVV10, 0.33 (29%) in optB88-vdW and 0.29 (25%) in RPBE. In rev-vdW-DF2, all of them were too strong. RPBE's error is mostly that of NH₃ and two alkanes, which it binds too weakly or not at all. In rev-vdW-DF2, 7 differences between them of over 0.2 eV (0.61 on average) were 25% off, and 100% had the right sign. So rev-vdW-DF2 missed our pass mark (0.2 eV and 25%, with differences under 50% off and 85% right in sign). Trends between faces are barely tested. No measured case had a halogen, a precursor or a large ligand, or was on Mo or a compound.", "That check is of clean faces. Among spectators only two values were checked, water's binding among O on Ru and CO's barrier to burning among O on Rh (with 0.44 of a layer, against the measured 0.5), and the mean absolute error was 0.18 eV (20% of the mean size) in rev-vdW-DF2, 0.33 (37%) in r²SCAN+rVV10, 0.18 (21%) in optB88-vdW and 0.27 (30%) in RPBE. These are too few for a pass.", "A lower arrangement may exist. A fragment that is no step's reactant has seldom had such a start.", "Of 161 random states and tops on covered faces, a search twice as long from another seed found one lower by over 0.1 eV for 29 (18%), by 1.12 eV at most, and only a higher one for 25. It found one for 1 of the 2 that had none.", "In 14 random cases with no spin in the narrower cells, VASP's r²SCAN+rVV10 gave the saddles' heights over their two ends within 0.008 eV of this program's on average (1.0% of their mean size), and 0.04 eV at worst."], "search": "The learned potential PET-MAD relaxed 40 starts, and then 16 changes to the lowest. The starts brought the free molecule down onto the layer, so a lower form may lie behind a barrier. Another learned potential relaxed the lowest again, with more starts. DFT relaxed 5 of the proposed structures.", "reaction": "H2(g) → H2*", "its_energy_eV": {"covered": {"rev-vdW-DF2": -0.06, "r²SCAN+rVV10": -0.06, "optB88-vdW": -0.08, "RPBE": 0.02, "range": "0.10 eV, of values near zero (0.02 eV without RPBE)", "signs": "too near zero to tell"}, "clean": {"rev-vdW-DF2": -0.07, "r²SCAN+rVV10": -0.06, "optB88-vdW": -0.08, "RPBE": 0.02}}, "rise_from_the_clean_face_eV": {"rev-vdW-DF2": 0.01, "r²SCAN+rVV10": 0.0, "optB88-vdW": 0.01, "RPBE": 0.0, "range": "0.01 eV, of values near zero (0.01 eV without RPBE)", "signs": "too near zero to tell"}, "in_rev-vdW-DF2": {"bonded": "no bond to the slab", "bonded_on_the_clean_face": "no bond to the slab", "bonds_to_the_slab_Å": "none, and the nearest contact is 3.49 Å", "own_bonds_Å": {"H1–H2": 0.75}, "bader_charge_e": -0.01, "bader_charges_e": {"H1": -0.01, "H2": -0.0}, "work_function_eV": {"the_layer_alone": 4.85, "with_it": 4.84}, "wavenumbers_cm-1": "30i 53 76 119 137 4265", "structure_Å": "H1 0.00 0.00 2.71; H2 0.36 -0.25 3.32"}, "run_times": ["a search for a fragment's layers with the learned potential PET-MAD (111 atoms): 1,681 s on 16 vCPUs (AMD EPYC).", "anneals by molecular dynamics, and relaxations with a learned potential, and not DFT (93 atoms): 109 s on one shared H100.", "relaxations with a learned potential, and not DFT, 2 runs (93 to 95 atoms): 1 to 4 s each on one shared H100.", "rev-vdW-DF2 relaxation of a slab in our DFT code, 7 runs (93 to 95 atoms): 56 to 475 s each on 16 vCPUs (AMD EPYC, Intel Xeon).", "rev-vdW-DF2 single point on a slab in our DFT code, with a search for lower electronic states, 3 runs (93 to 95 atoms): 19 to 333 s each on 16 vCPUs (AMD EPYC, Intel Xeon).", "a search for a fragment's poses with the learned potential PET-MAD (95 atoms): 231 s on 16 vCPUs (Intel Xeon).", "r²SCAN+rVV10 single point on a slab in our DFT code, with a search for lower electronic states, 2 runs (93 to 95 atoms): 116 to 181 s each on 16 vCPUs (AMD EPYC).", "optB88-vdW single point on a slab in our DFT code, with a search for lower electronic states, 2 runs (93 to 95 atoms): 39 to 177 s each on 16 vCPUs (AMD EPYC, Intel Xeon).", "RPBE single point on a slab in our DFT code, with a search for lower electronic states, 2 runs (93 to 95 atoms): 47 to 182 s each on 16 vCPUs (AMD EPYC, Intel Xeon).", "rev-vdW-DF2 force constants of an adsorbate by finite differences in our DFT code (95 atoms): 1,008 s on 16 vCPUs (Intel Xeon)."]}